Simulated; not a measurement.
{"material": "amorphous SiO₂/largely crystalline HfO₂ with an oxide layer of 75% Pa and 25% Eu", "family": "dipole layers between amorphous silica and largely crystalline hafnia", "design": {"dopant": "Pa", "codopant": "Eu", "share": 25}, "added_cations_1e14_per_cm2": {"Eu": 1.81, "Pa": 5.44}, "method": "Learned potentials made this structure. NEP89 quenched the two films, and PET-MAD relaxed them, and then, with every mass set to 25 u, melted the middle of the stack at 5000 K, held it at 3200 K for 4.5 ps, cooled it to 1400 K in 9 ps and then to 100 K, and relaxed it. r²SCAN in VASP at 420 eV (PAW, Γ point, dipole correction) then relaxed it for up to 12 steps, towards 0.12 eV/Å. Atoms tagged 0 stayed where the potentials put them, and those tagged 2 moved as one body. A threshold shift is the vacuum step of a blank, which is the same stack with a layer of HfO₂, less this stack's. The learned potential is poor for open 4f shells, so it melted Y in place of Eu, and only the DFT relaxation tells the two apart. There Eu is trivalent, with its 4f electrons held in the core, so their levels are left out of the gap. Our DFT code has no PAW file of Eu, Gd or Yb with 4f in the core, so VASP calculated these cells. The undoped ones are our DFT code's.", "check_against_measurements": "This method missed its check: for six elements, differences between mean shifts were 0.32 V off, where 0.25 was allowed and predicting no change gives 0.44. That supports a large change's direction, and not its size. The other quantities are unchecked. No measured shift was compared for Eu. No measured shift was compared for Pa.", "limits": "There is no silicon channel, gate metal or fixed charge, and the layer was put at the interface by hand. The potentials have no explicit long-range electrostatics. PET-MAD's energies favour large dipoles more than r²SCAN's do, so it probably exaggerates differences between layers. The slab's free faces can set its gap. The melt's height is fixed by an assumed volume for each oxide, which the added thickness mostly repeats.", "note": "This is one small glass. Its step scatters from glass to glass by 0.6 to 1.2 V, depending on the layer, so only the mean of many is a prediction. A state's shares are of its weight inside VASP's PAW spheres, and another division would give other shares.", "zero_of_the_shifts": "The blank only adds HfO₂ to HfO₂, which should shift nothing, yet its vacuum step lies 0.26 ± 0.05 V from that of the stack with no layer, for an unknown cause. So the zero of these shifts is unsure by about that much, and those from the blank were mostly more negative than the measured ones.", "threshold_shift_of_all_cells_V": {"mean": -0.34, "standard_error": 0.055, "cells": 128, "mean_from_the_stack_with_no_layer": -0.075}, "r2SCAN": {"vacuum_step_hafnia_less_silica_eV": -0.417, "slab_gap_eV": 2.416, "highest_filled_state_shares": {"O": 0.94, "Si": 0.0, "Hf": 0.06, "Pa": 0.0, "Eu": 0.0}, "lowest_empty_state_shares": {"O": 0.02, "Si": 0.0, "Hf": 0.0, "Pa": 0.98, "Eu": 0.0}, "threshold_shift_V": -1.142, "largest_force_left_eV_per_angstrom": 0.088, "dopants": {"Eu": {"effective_coordination_number": 5.83, "oxygen_bond_angstrom": 2.361, "share_of_its_oxygens_on_Si": 0.31, "share_of_its_oxygens_on_Hf": 0.69}, "Pa": {"effective_coordination_number": 5.32, "oxygen_bond_angstrom": 2.181, "share_of_its_oxygens_on_Si": 0.27, "share_of_its_oxygens_on_Hf": 0.76}}, "Si_O_Si_bridges": 41, "oxygens_on_one_Si": 14, "O_O_bonds": 0}, "structure_from_the_learned_potentials": {"cell_angstrom": [10.5, 10.5, 30.0], "elements": "O O Si O O O O Si Si O O Si O O O Si O O Si Si Si O O Si O O O Si O O Si Si O O O O O Si Si O O O Si Si O O Si O O Si O O O O O O O O O Si O Si Si O O O O Si Si O O Si O Hf O Hf O Hf Hf O O Hf Hf O O O O Hf O O O O O O O Hf O Hf O Hf O Hf O O Hf O O Hf O O O Hf O Hf O O O O O Hf O O O Hf O O O O Hf Hf O Hf Hf Hf O O O Hf O O O O O Hf Pa O O O O O O O Pa Pa O Pa O O Pa O O Pa O Eu Eu O O O O O", "tags": "01110100010100111001001000001100110001001010111011101010000110101111011111221112112122221122211211111212211122222222111112111212122112122221122211111111111111111111111111", "positions_angstrom": [[2.293, 9.936, 7.376], [7.669, 0.594, 10.266], [0.794, 5.315, 15.387], [2.607, 5.209, 11.11], [10.026, 10.475, 7.582], [10.34, 4.534, 11.663], [7.614, 9.796, 6.273], [3.198, 8.731, 6.782], [0.568, 2.601, 8.85], [6.718, 9.382, 12.263], [9.346, 1.275, 5.485], [7.709, 8.199, 11.797], [1.461, 1.271, 8.857], [9.196, 4.045, 5.616], [7.552, 7.224, 16.206], [6.615, 5.968, 10.009], [8.447, 4.484, 13.432], [6.15, 9.936, 8.428], [1.002, 10.329, 8.276], [5.399, 2.943, 13.975], [3.392, 6.002, 7.658], [3.493, 7.612, 7.935], [0.029, 5.741, 16.842], [0.441, 7.893, 5.982], [5.853, 1.203, 6.467], [0.282, 7.858, 7.624], [1.754, 5.787, 7.725], [6.083, 5.442, 6.924], [7.82, 4.997, 10.658], [4.919, 0.49, 10.598], [0.398, 6.431, 8.434], [9.341, 2.633, 6.406], [5.237, 5.434, 10.695], [4.017, 3.044, 10.601], [2.081, 8.043, 5.71], [0.166, 2.857, 7.308], [4.703, 9.292, 6.3], [3.908, 4.608, 10.269], [6.062, 10.117, 6.812], [10.09, 9.16, 5.401], [2.826, 1.24, 12.091], [6.029, 2.026, 8.928], [9.319, 4.786, 17.422], [9.2, 10.286, 6.176], [0.776, 9.464, 9.69], [1.27, 3.83, 9.563], [0.055, 9.59, 11.146], [9.614, 5.577, 7.838], [10.038, 0.611, 11.342], [4.244, 1.702, 11.457], [9.627, 2.396, 9.571], [6.267, 6.156, 8.367], [9.896, 8.808, 16.607], [4.55, 5.86, 6.457], [0.929, 9.304, 12.495], [10.116, 6.56, 5.47], [7.469, 5.895, 6.151], [5.995, 3.833, 6.928], [8.076, 2.392, 7.385], [6.192, 0.564, 9.602], [3.968, 2.808, 14.764], [9.087, 5.544, 6.262], [8.899, 1.54, 10.713], [3.85, 4.76, 8.628], [9.23, 8.644, 11.341], [1.162, 9.565, 15.07], [7.008, 7.432, 10.548], [1.05, 4.972, 10.691], [6.465, 2.39, 7.41], [8.426, 2.646, 11.803], [0.506, 6.371, 10.018], [8.716, 4.273, 11.843], [2.454, 2.034, 19.998], [9.151, 1.736, 18.738], [4.648, 0.488, 22.59], [8.14, 1.75, 24.169], [10.026, 3.584, 18.247], [1.215, 3.732, 19.964], [2.673, 3.243, 16.285], [6.386, 2.901, 24.598], [4.536, 7.196, 18.477], [6.376, 6.489, 17.898], [9.887, 4.336, 23.066], [0.484, 0.461, 18.432], [4.648, 5.738, 22.584], [9.894, 0.46, 24.543], [1.137, 0.494, 22.585], [4.642, 6.998, 24.166], [10.337, 2.044, 20.353], [8.894, 1.36, 16.639], [9.896, 8.151, 24.596], [8.144, 8.466, 22.782], [4.645, 8.465, 22.777], [6.377, 9.441, 20.959], [10.435, 1.388, 13.996], [4.641, 1.75, 24.169], [2.232, 1.208, 16.156], [0.916, 7.577, 20.649], [2.4, 5.261, 15.777], [4.252, 0.554, 16.764], [7.28, 2.53, 19.02], [1.138, 1.751, 24.168], [0.308, 6.351, 14.301], [1.137, 3.218, 22.776], [1.14, 7.001, 24.162], [2.647, 9.683, 20.931], [7.174, 8.321, 18.45], [5.967, 9.604, 14.106], [6.397, 0.46, 24.54], [4.64, 3.212, 22.774], [2.89, 5.708, 24.528], [9.893, 9.588, 23.069], [8.136, 5.744, 22.585], [2.889, 4.331, 23.064], [8.138, 3.217, 22.778], [1.132, 5.741, 22.582], [2.198, 7.762, 16.573], [3.04, 4.421, 20.888], [2.203, 4.078, 18.107], [8.103, 8.829, 20.24], [3.08, 7.173, 20.521], [2.891, 8.148, 24.594], [9.298, 7.126, 20.476], [4.592, 5.82, 20.504], [9.864, 4.434, 20.958], [6.391, 5.708, 24.542], [5.522, 7.763, 14.271], [6.391, 8.15, 24.599], [1.278, 9.585, 17.188], [6.396, 9.584, 23.072], [8.148, 0.493, 22.587], [1.213, 0.538, 20.364], [8.159, 5.394, 20.524], [6.389, 4.335, 23.068], [4.289, 2.488, 17.352], [9.888, 2.902, 24.596], [2.891, 0.459, 24.536], [8.142, 6.998, 24.17], [2.89, 2.9, 24.594], [6.493, 6.698, 20.206], [10.126, 9.453, 20.931], [1.143, 8.468, 22.772], [9.887, 5.71, 24.538], [2.894, 9.584, 23.069], [1.983, 0.489, 13.885], [5.629, 5.523, 16.288], [8.392, 10.383, 18.958], [1.15, 8.298, 18.835], [3.229, 9.829, 17.869], [5.173, 0.64, 18.883], [5.292, 1.976, 12.657], [4.04, 10.388, 14.567], [8.015, 9.581, 16.807], [6.742, 6.01, 14.607], [8.033, 9.629, 14.644], [2.388, 6.391, 17.928], [8.198, 5.464, 18.416], [1.06, 5.823, 19.559], [5.237, 2.637, 19.412], [0.604, 3.672, 15.271], [5.618, 4.496, 13.583], [8.954, 2.588, 14.815], [6.363, 4.285, 20.992], [10.001, 8.302, 14.132], [4.452, 9.146, 19.806], [8.464, 4.284, 16.127], [5.083, 4.677, 18.835], [8.061, 7.237, 13.086], [5.991, 10.14, 16.237], [6.745, 2.324, 14.698]]}, "structure_after_r2SCAN": {"cell_angstrom": [10.5, 10.5, 30.0], "elements": "O O Si O O O O Si Si O O Si O O O Si O O Si Si Si O O Si O O O Si O O Si Si O O O O O Si Si O O O Si Si O O Si O O Si O O O O O O O O O Si O Si Si O O O O Si Si O O Si O Hf O Hf O Hf Hf O O Hf Hf O O O O Hf O O O O O O O Hf O Hf O Hf O Hf O O Hf O O Hf O O O Hf O Hf O O O O O Hf O O O Hf O O O O Hf Hf O Hf Hf Hf O O O Hf O O O O O Hf Pa O O O O O O O Pa Pa O Pa O O Pa O O Pa O Eu Eu O O O O O", "tags": "01110100010100111001001000001100110001001010111011101010000110101111011111221112112122221122211211111212211122222222111112111212122112122221122211111111111111111111111111", "positions_angstrom": [[2.293, 9.936, 7.376], [7.676, 0.599, 10.252], [0.903, 5.272, 15.305], [2.619, 5.216, 11.104], [10.026, 10.475, 7.582], [10.349, 4.526, 11.642], [7.614, 9.796, 6.273], [3.198, 8.731, 6.782], [0.568, 2.601, 8.85], [6.762, 9.37, 12.22], [9.346, 1.275, 5.485], [7.76, 8.19, 11.765], [1.461, 1.271, 8.857], [9.196, 4.045, 5.616], [7.591, 7.231, 16.154], [6.637, 5.98, 9.996], [8.478, 4.486, 13.417], [6.15, 9.936, 8.428], [1.002, 10.329, 8.276], [5.512, 2.942, 13.902], [3.392, 6.002, 7.658], [3.493, 7.612, 7.935], [0.173, 5.703, 16.78], [0.441, 7.893, 5.982], [5.853, 1.203, 6.467], [0.282, 7.858, 7.624], [1.754, 5.787, 7.725], [6.083, 5.442, 6.924], [7.815, 4.974, 10.647], [4.906, 0.483, 10.574], [0.398, 6.431, 8.434], [9.341, 2.633, 6.406], [5.24, 5.503, 10.679], [4.081, 3.079, 10.604], [2.081, 8.043, 5.71], [0.166, 2.857, 7.308], [4.703, 9.292, 6.3], [3.932, 4.635, 10.269], [6.062, 10.117, 6.812], [10.09, 9.16, 5.401], [2.856, 1.292, 12.068], [6.029, 2.026, 8.928], [9.462, 4.742, 17.352], [9.2, 10.286, 6.176], [0.796, 9.446, 9.67], [1.277, 3.83, 9.559], [0.109, 9.609, 11.132], [9.614, 5.577, 7.838], [10.059, 0.615, 11.305], [4.284, 1.72, 11.437], [9.62, 2.408, 9.561], [6.267, 6.156, 8.367], [9.966, 8.768, 16.461], [4.55, 5.86, 6.457], [1.036, 9.36, 12.444], [10.116, 6.56, 5.47], [7.469, 5.895, 6.151], [5.995, 3.833, 6.928], [8.076, 2.392, 7.385], [6.193, 0.562, 9.601], [4.096, 2.83, 14.694], [9.087, 5.544, 6.262], [8.905, 1.54, 10.702], [3.85, 4.76, 8.628], [9.306, 8.649, 11.402], [1.336, 9.528, 15.017], [7.104, 7.444, 10.477], [1.064, 4.973, 10.686], [6.465, 2.39, 7.41], [8.461, 2.634, 11.818], [0.516, 6.376, 10.016], [8.727, 4.27, 11.829], [2.586, 1.969, 19.882], [9.306, 1.672, 18.619], [4.777, 0.421, 22.461], [8.269, 1.682, 24.04], [10.162, 3.522, 18.153], [1.35, 3.673, 19.869], [2.821, 3.238, 16.22], [6.515, 2.834, 24.469], [4.662, 7.179, 18.267], [6.49, 6.442, 17.837], [10.015, 4.268, 22.937], [0.61, 0.362, 18.327], [4.776, 5.67, 22.455], [10.022, 0.392, 24.414], [1.265, 0.426, 22.456], [4.771, 6.93, 24.037], [10.48, 1.976, 20.227], [8.965, 1.312, 16.55], [10.024, 8.083, 24.467], [8.272, 8.398, 22.654], [4.774, 8.397, 22.648], [6.532, 9.378, 20.858], [10.499, 1.314, 13.976], [4.77, 1.683, 24.04], [2.376, 1.257, 16.025], [1.026, 7.496, 20.574], [2.503, 5.214, 15.697], [4.338, 0.533, 16.682], [7.431, 2.48, 18.893], [1.266, 1.683, 24.038], [0.394, 6.292, 14.214], [1.266, 3.15, 22.647], [1.268, 6.934, 24.034], [2.736, 9.574, 20.805], [7.317, 8.274, 18.406], [6.005, 9.546, 14.066], [6.525, 0.392, 24.411], [4.769, 3.144, 22.645], [3.018, 5.641, 24.399], [10.022, 9.52, 22.94], [8.264, 5.676, 22.456], [3.017, 4.264, 22.934], [8.266, 3.149, 22.649], [1.26, 5.674, 22.454], [2.263, 7.658, 16.465], [3.182, 4.352, 20.782], [2.334, 4.031, 18.032], [8.266, 8.802, 20.169], [3.198, 7.07, 20.326], [3.019, 8.081, 24.465], [9.415, 7.068, 20.372], [4.709, 5.749, 20.422], [9.969, 4.364, 20.838], [6.52, 5.641, 24.413], [5.595, 7.706, 14.212], [6.519, 8.082, 24.47], [1.355, 9.432, 17.113], [6.524, 9.516, 22.942], [8.277, 0.425, 22.458], [1.351, 0.482, 20.256], [8.294, 5.339, 20.422], [6.518, 4.267, 22.939], [4.429, 2.474, 17.269], [10.016, 2.834, 24.467], [3.019, 0.391, 24.407], [8.27, 6.93, 24.041], [3.018, 2.832, 24.465], [6.59, 6.601, 20.084], [10.275, 9.378, 20.815], [1.271, 8.4, 22.643], [10.015, 5.642, 24.409], [3.022, 9.516, 22.94], [2.07, 0.482, 13.852], [5.843, 5.375, 16.231], [8.538, 10.333, 18.869], [1.258, 8.16, 18.726], [3.293, 9.797, 17.732], [5.289, 0.627, 18.721], [5.383, 1.963, 12.596], [4.134, 10.4, 14.486], [8.069, 9.525, 16.749], [6.845, 5.972, 14.554], [8.063, 9.583, 14.602], [2.515, 6.347, 17.883], [8.344, 5.433, 18.329], [1.178, 5.741, 19.502], [5.397, 2.622, 19.293], [0.681, 3.635, 15.18], [5.73, 4.492, 13.486], [9.051, 2.557, 14.759], [6.484, 4.188, 20.863], [10.088, 8.296, 14.066], [4.608, 9.089, 19.675], [8.614, 4.252, 16.049], [5.178, 4.659, 18.728], [8.079, 7.183, 13.016], [6.043, 10.058, 16.168], [6.852, 2.326, 14.632]]}, "run_times": ["melt and quench of 2 cells with the learned potential PET-MAD, 64 runs (170 atoms): 2,748 to 5,863 s each on 4 vCPUs (AMD EPYC, Intel Xeon).", "r²SCAN relaxation in VASP, 128 runs (170 atoms): 1,240 to 6,112 s each on 16 vCPUs (AMD EPYC, Intel Xeon).", "HSE06 single point in VASP, 4 runs (170 atoms): 1,778 to 3,280 s each on 16 vCPUs (AMD EPYC)."]}